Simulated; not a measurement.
{"formula": "SrNi5P2", "space_group": "Immm", "property": "Bader charges", "method": {"name": "r²SCAN, with Bader's analysis of the density", "program": "our DFT code", "known_error": "In our tests on over 100 crystals, our DFT code's and VASP's mean charges of an element differed by 0.01 e in the median, and by about 0.3 e at most, in perchlorates, where our DFT code's match a calculation with all the electrons."}, "notes": ["A Bader charge is not an oxidation state: in a salt it's usually smaller, and in an alloy it also counts how the atoms share the space.", "Our own script averages the atoms' charges, and gives any maximum of the density on a bond between two like atoms of a non-metal or metalloid to those atoms.", "Electrons between the atoms, as in an electride, count as an atom's unless the density has a maximum there."], "caution": "The crystal's structure or ground state is in some doubt; see the notes after the results.", "values": {"mean_charges_e": {"Sr": 1.34, "Ni": -0.02, "P": -0.61}, "mean_basin_volumes_Å3": {"Sr": 16.3, "Ni": 12.6, "P": 14.7}}, "structure": {"cell": {"a": 3.676, "b": 6.453, "c": 9.158}, "sites": [["Sr", "2a", 0, 0, 0], ["Ni", "2d", 0.5, 0, 0.5], ["Ni", "8l", 0, 0.1861, 0.3363], ["P", "4j", 0.5, 0, 0.2634]], "relaxed_in": "r²SCAN", "starting_structure": "a calculated one from the Alexandria database"}, "ground_state": {"method": "r²SCAN", "program": "our DFT code", "energy_above_hull_meV_per_atom": 44, "magnetic_order": "ferromagnetic", "kind_of_order_is_decided_in_this_method": false}, "notes_on_the_results": {"notes": ["The remaining notes are on the crystal's structure and ground state.", "The magnetic order is undecided, since the lowest states are too close to rank with confidence. DFT often gives a metal weak moments that the real one lacks, so this one's may not be real."]}, "run_times": {"this_property": ["Our DFT code, r²SCAN single point with Bader charges (8 atoms, 864 k-points, spin-polarised): 67 s on 16 vCPUs (AMD EPYC)."]}}